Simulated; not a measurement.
{"subject": "A step of wet etching: the Al–O bond of Al(OH)₂(H₂O)–OAl(OH)₂(H₂O), attacked in water by HBr, with 3 further water molecules", "context": "The cluster is a free molecule that stands for one site of Al₂O₃, with no lattice to hold it. A metal starts with at most four neighbours here, fewer than it has in many solids, and so may react far more easily than its film. Its levels include its uptake of water, which is taken to be fast, so they aren't like for like with a nonmetal's. It can take up only the case's own few waters, which it shares with any second metal, so it may still have too few. The etchant is met in hydrobromic acid. Clusters and etchants are crossed systematically, so this needn't be a workable etch, and one step's rate isn't a film's etch rate.", "cluster_smiles": "[OH][Al]([OH])(<-[OH2])[O:2][Al:1]([OH])([OH])<-[OH2]", "etchant_smiles": "[BrH:3]", "numbered_atoms": "1 is the centre, 2 leaves it, and 3 or an atom like it attacks. Protons on N, O, S and halogens are free to move, so the names are of the starting forms.", "total_charge": 0, "method": {"search": "A learned potential (OrbMol-v2), with a correction for the solvent that we fitted to DFT, searched at random for the complexes, intermediates and saddles, with protons passing directly or by way of the other molecules. It kept only paths on which the named etchant breaks the named bond, though a water may bind the centre too, and which leave the cluster's other bonds whole. So an attack by another of the molecules, on another bond or on a capping group may be faster. It also left out structures with a further bridge to a metal, which can be much lower. Most of that search ran on a quicker network that we taught to copy the potential, which then refined the lowest. A second search tried more of the waters on each metal, and other ways of sharing them and their protons, at the minima and saddles of the likelier paths, and a third did so again at those that then seemed to decide the barrier. DFT converged those that seemed clearly lower, and ωB97M-V chose among them. B3LYP-D4 binds each of a metal's ligands about 10 kJ/mol more weakly than ωB97M-V. That, and its liking for H₃O⁺, were then allowed for in choosing those forms, the paths and the side wells. All structures are closed shells, so no path by way of radicals, or of the solid's own electrons and holes, was searched.", "structures_and_vibrations": "B3LYP-D4 in PySCF, in a C-PCM continuum of water with SMD's radii (but at least 2 Å for metals), then converged the lowest candidates, followed each saddle downhill to both its ends by relaxations in short steps, and gave the vibrations, by differences of its forces. Its basis is def2-SVP on H to F, and def2-TZVP on heavier atoms without the main groups' f functions, with diffuse functions on N, chalcogens and halogens. Every structure, vibration and energy here is from DFT or beyond. ", "energies": "Final energies are single points by PySCF, in the def2-TZVPD basis with density fitting, in SMD's continuum of water at 25 °C, with SMD18's radii for Br and I and at least 2 Å for each metal. Elements past Kr have def2's scalar-relativistic core potentials, and there is no other relativity, no spin–orbit coupling and no counterpoise correction. The second continuum is C-PCM, with 1.2 times the van der Waals radii (1.32 Å for H, and at least 2.4 Å for metals) and no surface tensions. The values in a vacuum are on the same structures. There most ions with two or more negative charges don't bind their last electrons, which only the basis holds in. CCSD(T) is a composite estimate of its basis limit in a vacuum, with ωB97M-V's solvation energy added: Hartree–Fock in quadruple zeta, MP2's correlation extrapolated from triple and quadruple zeta (both by PySCF), and Psi4's DLPNO-CCSD(T) less its local MP2 in triple zeta, with its normal cut-offs, but for a tight one on pairs and looser ones on triples. The bases are jun-cc-pV(n+d)Z for H, B to F and Al to Cl, cc-pwCVnZ for the d block, and aug-cc-pwCVnZ less its highest diffuse shell for the heavier p block, with core potentials from Cu on. The d block's outer cores and the heavier p block's d shells are correlated, and other cores are frozen. On 14 small reactions of ours, the local approximation was 0.014 eV (0.6% of their mean size) from canonical CCSD(T) on average, and at most 0.04 eV (3%), and bound every complex a little too weakly.", "charges_and_bond_orders": "Charges, Wiberg's bond orders (both in intrinsic atomic orbitals) and frontier levels are ωB97M-V's in SMD. Atoms are numbered by their lines in that point's own structure, and angles are in degrees.", "free_energies": "A free energy adds to each method's energy the zero-point and thermal terms of a rigid rotor and harmonic oscillator, with Grimme's free-rotor entropy for soft modes, at 1 mol/L. Each state is the lowest arrangement that was found for it, with no symmetry number or entropy of conformers, so values are for one bond. Changes of conformer and of hydrogen bonds, the moves of protons away from an intermediate's centre or within the reactants' and products' complexes, and a metal's uptake of water are all taken to be fast.", "barriers_and_rates": "The barrier is the largest rise in free energy along the path, from the separate reactants, their complex, or any intermediate that is reached before that rise's top. B3LYP-D4, with estimated thermal terms, judges which minima off the path are so reached. But where such a minimum seemed deep enough to raise the barrier, and its way in lay within about 30 kJ/mol of that top, ωB97M-V at 25 °C settles it for all methods. Every method's barrier is along the path that is lowest by ωB97M-V, which needn't be its own lowest. Rates are Eyring's, with no tunnelling or recrossing. The continuum is that of pure water at 25 °C at every temperature, which is a rough stand-in for a hot or concentrated bath, and its own entropy is counted in the energy. Bringing molecules together costs a gas's entropy here, so a barrier from the separate reactants probably grows too fast with temperature, by roughly 15 kJ/mol in 100 K, and these rates give no reliable activation energy."}, "known_errors": "These calculations missed their check against measurements, in every method. On 31 measured rates of molecules in water, ωB97M-V's barriers are 13 kJ/mol (17%) off on average, which is over a hundredfold in rate. It orders 49 of 53 clearly different pairs of molecules' rates rightly, but its differences are about as far off as the measured ones are large. Against 19 etch rates of Si, Ge and their compounds, each taken as one site's barrier, it's 27 kJ/mol (30%) off, and orders only 16 of 21 clear pairs rightly, so it doesn't predict selectivities. Its 22 activation energies are 30 kJ/mol (51%) too low on average. No molecule tested an oxidation, fluoride's attack on Si, or any bond of Si or Ge but Si–O, and nothing tested HfO₂, ZrO₂, a low-k film or any III–V compound but AlN. For metals, ωB97M-V's barriers are 15 kJ/mol (29%) too low on average for eight exchanges on dissolved Al and Ga. Against nine etch rates of metals' oxides they are 44 (54%) too low, and order only 8 of 14 clear pairs rightly. In our own tests, three new searches in place of the one, with an earlier and less thorough way of following them up, moved 102 barriers by 4 kJ/mol (6%) on average, 13 of them by over 10, and by at most 26. Converging and vibrating the structures again in a triple-zeta basis on every atom moved 21 smaller cases' barriers by 1.2 kJ/mol (1.4%) on average, and by at most 4. The forces leave out the grid's response. Adding it, on a finer grid, moved 34 structures' free energies by 0.3 kJ/mol on average (0.4% of a typical barrier), and by at most 3.", "separate_reactants": {"about": "The zero of every level is the cluster alone at 1 mol/L, and the etchant together with its waters at 1 mol/L, each in the continuum. That leaves out the coming together of Br⁻ and H₃O⁺ from a dilute bath, whose free energy is +25 kJ/mol by ωB97M-V at 1 mol/L, from three waters round each. The cluster's form has OH(Al) and OH(Al)(Al) in place of the named form's O(Al)(Al) and OH₂(Al), since none was found that is clearly lower by ωB97M-V. Its metal has taken up no more water there, so the other levels include any that it then binds.", "cluster": {"centre": "Al6", "centre's_charge": 1.58, "centre's_neighbours": [{"atoms": "Al6–O5", "group": "OH(Al), which leaves", "length_ang": 1.843, "bond_order": 0.41, "charge": -0.9, "hydrogen_bonds_accepted": 0}, {"atoms": "Al6–O7", "group": "OH", "length_ang": 1.738, "bond_order": 0.66, "charge": -0.99, "hydrogen_bonds_accepted": 0, "angle_from_the_leaving_atom": 109}, {"atoms": "Al6–O8", "group": "OH", "length_ang": 1.74, "bond_order": 0.66, "charge": -0.99, "hydrogen_bonds_accepted": 0, "angle_from_the_leaving_atom": 112}, {"atoms": "Al6–O9", "group": "OH", "length_ang": 1.78, "bond_order": 0.53, "charge": -0.9, "hydrogen_bonds_accepted": 1, "angle_from_the_leaving_atom": 97}], "highest_filled_eV": -10.886, "lowest_empty_eV": 0.419}, "etchant_with_its_waters": {"molecules": "Br⁻ + H₃O⁺ + 2 H₂O", "highest_filled_eV": -9.061}}, "mechanism": "direct: no adduct of the new group was found to lie on the path", "lowest_path_found": [{"point": "the reactants' complex", "molecules": "Al₂H₁₃O₉⁺ + Br⁻ + H₂O", "free_energy_at_25_C_kJ_per_mol": {"ωB97M-V": -50.8, "PBE0-D3(BJ)": -37.2, "r²SCAN-D4": -47.0, "LC-ωPBE-D3(BJ)": -45.0, "ωB97M-V in C-PCM": -67.6}, "energy_without_thermal_terms_by_ωB97M-V_kJ_per_mol": -134.9, "centre": "Al6", "centre's_charge": 1.55, "centre's_neighbours": [{"atoms": "Al6–O5", "group": "OH(Al), which leaves", "length_ang": 1.804, "bond_order": 0.45, "charge": -0.9, "hydrogen_bonds_accepted": 0}, {"atoms": "Al6–O8", "group": "OH", "length_ang": 1.736, "bond_order": 0.68, "charge": -0.98, "hydrogen_bonds_accepted": 0, "angle_from_the_leaving_atom": 114}, {"atoms": "Al6–O9", "group": "OH", "length_ang": 1.774, "bond_order": 0.54, "charge": -0.91, "hydrogen_bonds_accepted": 2, "angle_from_the_leaving_atom": 99}, {"atoms": "Al6–O11", "group": "OH", "length_ang": 1.765, "bond_order": 0.58, "charge": -0.93, "hydrogen_bonds_accepted": 1, "angle_from_the_leaving_atom": 100}]}, {"point": "saddle 1", "what": "Between the two ends of its descents, Al6–Br10 forms and Al6–O5 breaks.", "unstable_mode_per_cm": "80i", "that_mode_mostly_changes": ["O5–Al6"], "free_energy_at_25_C_kJ_per_mol": {"ωB97M-V": 13.6, "PBE0-D3(BJ)": 22.2, "r²SCAN-D4": 15.6, "LC-ωPBE-D3(BJ)": 15.9, "ωB97M-V in C-PCM": 8.2}, "energy_without_thermal_terms_by_ωB97M-V_kJ_per_mol": -66.0, "centre": "Al6", "centre's_charge": 1.32, "centre's_neighbours": [{"atoms": "Al6–O5", "group": "OH(Al), which leaves", "length_ang": 2.86, "bond_order": 0.09, "charge": -0.94, "hydrogen_bonds_accepted": 0}, {"atoms": "Al6–O8", "group": "OH", "length_ang": 1.786, "bond_order": 0.51, "charge": -0.89, "hydrogen_bonds_accepted": 2, "angle_from_the_leaving_atom": 81}, {"atoms": "Al6–O9", "group": "OH", "length_ang": 1.748, "bond_order": 0.64, "charge": -0.99, "hydrogen_bonds_accepted": 0, "angle_from_the_leaving_atom": 73}, {"atoms": "Al6–Br10", "group": "Br", "length_ang": 2.412, "bond_order": 0.75, "charge": -0.5, "hydrogen_bonds_accepted": 0, "angle_from_the_leaving_atom": 175}, {"atoms": "Al6–O11", "group": "OH", "length_ang": 1.763, "bond_order": 0.58, "charge": -0.93, "hydrogen_bonds_accepted": 1, "angle_from_the_leaving_atom": 77}]}, {"point": "the products' complex", "molecules": "AlH₉O₅Br⁺ + AlH₄O₄⁻ + H₂O", "free_energy_at_25_C_kJ_per_mol": {"ωB97M-V": -17.5, "PBE0-D3(BJ)": -8.5, "r²SCAN-D4": -15.0, "LC-ωPBE-D3(BJ)": -16.0, "ωB97M-V in C-PCM": -36.4}, "energy_without_thermal_terms_by_ωB97M-V_kJ_per_mol": -91.7, "centre": "Al6", "centre's_charge": 1.34, "centre's_neighbours": [{"atoms": "Al6–O5", "group": "OH(Al), which leaves", "length_ang": 3.924, "bond_order": 0, "charge": -0.92, "hydrogen_bonds_accepted": 1}, {"atoms": "Al6–O7", "group": "OH₂", "length_ang": 1.912, "bond_order": 0.38, "charge": -0.73, "hydrogen_bonds_accepted": 0}, {"atoms": "Al6–O8", "group": "OH₂", "length_ang": 2.0, "bond_order": 0.31, "charge": -0.69, "hydrogen_bonds_accepted": 0}, {"atoms": "Al6–O9", "group": "OH₂", "length_ang": 1.905, "bond_order": 0.39, "charge": -0.74, "hydrogen_bonds_accepted": 0}, {"atoms": "Al6–Br10", "group": "Br", "length_ang": 2.607, "bond_order": 0.57, "charge": -0.6, "hydrogen_bonds_accepted": 0}, {"atoms": "Al6–O12", "group": "OH₂", "length_ang": 1.922, "bond_order": 0.36, "charge": -0.73, "hydrogen_bonds_accepted": 0}, {"atoms": "Al6–O13", "group": "OH", "length_ang": 1.807, "bond_order": 0.53, "charge": -0.95, "hydrogen_bonds_accepted": 1}]}], "barrier": {"at_25_C_kJ_per_mol": {"ωB97M-V": 64.5, "PBE0-D3(BJ)": 59.4, "r²SCAN-D4": 62.5, "LC-ωPBE-D3(BJ)": 60.9, "ωB97M-V in C-PCM": 75.8}, "range_over_the_methods_kJ_per_mol": 16.4, "that_range_as_percent_of_ωB97M-V's_barrier": 25, "by_ωB97M-V_it_runs": "from the reactants' complex to saddle 1", "its_parts_by_ωB97M-V_kJ_per_mol": {"energy_in_a_vacuum": 74.7, "the_continuum": -5.8, "zero_point_energy": -4.0, "thermal_enthalpy": -0.4, "minus_T_times_entropy": 0.0}, "the_same_rise_by_the_structures'_B3LYP-D4_kJ_per_mol": 64.7}, "rates": [{"celsius": 25, "barrier_by_ωB97M-V_kJ_per_mol": 64.5, "log10_of_the_rate_per_second_with_1_mol_per_L_of_etchant_with_its_parts_together": {"ωB97M-V": 1.5, "PBE0-D3(BJ)": 2.4, "r²SCAN-D4": 1.8, "LC-ωPBE-D3(BJ)": 2.1, "ωB97M-V in C-PCM": -0.5}}, {"celsius": 80, "barrier_by_ωB97M-V_kJ_per_mol": 64.7, "log10_of_the_rate_per_second_with_1_mol_per_L_of_etchant_with_its_parts_together": {"ωB97M-V": 3.3, "PBE0-D3(BJ)": 4.1, "r²SCAN-D4": 3.6, "LC-ωPBE-D3(BJ)": 3.8, "ωB97M-V in C-PCM": 1.6}}], "another_path": {"mechanism": "binding first: the metal takes a new group, beside its waters or in place of one, and the bond breaks afterwards", "points": ["the reactants' complex", {"point": "saddle 2", "what": "Between the two ends of its descents, Al6–Br10 forms.", "unstable_mode_per_cm": "30i", "that_mode_mostly_changes": ["Al6–Br10"], "free_energy_at_25_C_kJ_per_mol": {"ωB97M-V": -33.7, "PBE0-D3(BJ)": -15.5, "r²SCAN-D4": -26.0, "LC-ωPBE-D3(BJ)": -25.8, "ωB97M-V in C-PCM": -49.3}, "energy_without_thermal_terms_by_ωB97M-V_kJ_per_mol": -116.2, "centre": "Al6", "centre's_charge": 1.49, "centre's_neighbours": [{"atoms": "Al6–O5", "group": "OH(Al), which leaves", "length_ang": 1.817, "bond_order": 0.44, "charge": -0.89, "hydrogen_bonds_accepted": 0}, {"atoms": "Al6–O8", "group": "OH", "length_ang": 1.783, "bond_order": 0.51, "charge": -0.91, "hydrogen_bonds_accepted": 2, "angle_from_the_leaving_atom": 99}, {"atoms": "Al6–O9", "group": "OH", "length_ang": 1.768, "bond_order": 0.56, "charge": -0.94, "hydrogen_bonds_accepted": 1, "angle_from_the_leaving_atom": 99}, {"atoms": "Al6–Br10", "group": "Br", "length_ang": 3.494, "bond_order": 0.15, "charge": -0.83, "hydrogen_bonds_accepted": 2, "angle_from_the_leaving_atom": 160}, {"atoms": "Al6–O11", "group": "OH", "length_ang": 1.737, "bond_order": 0.67, "charge": -0.98, "hydrogen_bonds_accepted": 0, "angle_from_the_leaving_atom": 106}], "other_imaginary_modes_counted_as_real_per_cm": ["19i"]}, {"point": "intermediate 1", "what": "an intermediate with the bond whole, and a new group other than water on the metal", "molecules": "Al₂H₁₃O₉Br + H₂O", "free_energy_at_25_C_kJ_per_mol": {"ωB97M-V": -39.3, "PBE0-D3(BJ)": -20.4, "r²SCAN-D4": -31.5, "LC-ωPBE-D3(BJ)": -32.2, "ωB97M-V in C-PCM": -56.4}, "energy_without_thermal_terms_by_ωB97M-V_kJ_per_mol": -123.4, "centre": "Al6", "centre's_charge": 1.4, "centre's_neighbours": [{"atoms": "Al6–O5", "group": "OH(Al), which leaves", "length_ang": 1.853, "bond_order": 0.41, "charge": -0.89, "hydrogen_bonds_accepted": 0}, {"atoms": "Al6–O8", "group": "OH", "length_ang": 1.794, "bond_order": 0.5, "charge": -0.9, "hydrogen_bonds_accepted": 2, "angle_from_the_leaving_atom": 94}, {"atoms": "Al6–O9", "group": "OH", "length_ang": 1.751, "bond_order": 0.64, "charge": -0.99, "hydrogen_bonds_accepted": 0, "angle_from_the_leaving_atom": 99}, {"atoms": "Al6–Br10", "group": "Br", "length_ang": 2.975, "bond_order": 0.35, "charge": -0.73, "hydrogen_bonds_accepted": 0, "angle_from_the_leaving_atom": 176}, {"atoms": "Al6–O11", "group": "OH", "length_ang": 1.777, "bond_order": 0.55, "charge": -0.93, "hydrogen_bonds_accepted": 1, "angle_from_the_leaving_atom": 94}]}, {"point": "saddle 3", "what": "Between the two ends of its descents, Al6–O5 breaks.", "unstable_mode_per_cm": "78i", "that_mode_mostly_changes": ["O5–Al6"], "free_energy_at_25_C_kJ_per_mol": {"ωB97M-V": 14.4, "PBE0-D3(BJ)": 21.1, "r²SCAN-D4": 14.8, "LC-ωPBE-D3(BJ)": 17.4, "ωB97M-V in C-PCM": 3.8}, "energy_without_thermal_terms_by_ωB97M-V_kJ_per_mol": -68.5, "centre": "Al6", "centre's_charge": 1.34, "centre's_neighbours": [{"atoms": "Al6–O5", "group": "OH(Al), which leaves", "length_ang": 2.96, "bond_order": 0.08, "charge": -0.95, "hydrogen_bonds_accepted": 0}, {"atoms": "Al6–O8", "group": "OH", "length_ang": 1.766, "bond_order": 0.57, "charge": -0.92, "hydrogen_bonds_accepted": 1, "angle_from_the_leaving_atom": 73}, {"atoms": "Al6–O9", "group": "OH", "length_ang": 1.754, "bond_order": 0.6, "charge": -0.94, "hydrogen_bonds_accepted": 1, "angle_from_the_leaving_atom": 74}, {"atoms": "Al6–Br10", "group": "Br", "length_ang": 2.399, "bond_order": 0.77, "charge": -0.48, "hydrogen_bonds_accepted": 0, "angle_from_the_leaving_atom": 177}, {"atoms": "Al6–O11", "group": "OH", "length_ang": 1.783, "bond_order": 0.52, "charge": -0.88, "hydrogen_bonds_accepted": 2, "angle_from_the_leaving_atom": 79}]}, "the products' complex"], "barrier_at_25_C_kJ_per_mol": {"ωB97M-V": 65.3, "PBE0-D3(BJ)": 58.3, "r²SCAN-D4": 61.8, "LC-ωPBE-D3(BJ)": 62.3, "ωB97M-V in C-PCM": 71.4}}, "net_reaction": {"about": "That bond's reaction with the neutral reagent, between separate molecules in the continuum with no explicit water, each at 1 mol/L but for water, which is pure. The form of [OH][Al]([OH])(<-[OH2])[O][Al]([OH])([OH])<-[OH2] that is used has OH(Al) and OH(Al)(Al) in place of the named form's O(Al)(Al) and OH₂(Al), since none was found that is clearly lower by ωB97M-V. Against eight measured equilibria, ωB97M-V's net reactions are 28 kJ/mol (109%) too favourable for the four in which HF replaces a borate's OH, and 6 (47%) off on average for the rest.", "smiles": "Br + [OH][Al]([OH])(<-[OH2])[O][Al]([OH])([OH])<-[OH2] >> [OH][Al]([OH])(<-[OH2])[Br] + [OH][Al]([OH])([OH])<-[OH2]", "free_energy_at_25_C_kJ_per_mol": {"ωB97M-V": -1.1, "PBE0-D3(BJ)": 1.1, "r²SCAN-D4": 6.9, "LC-ωPBE-D3(BJ)": 1.2, "CCSD(T)": -2.3, "ωB97M-V in C-PCM": 13.3}, "energy_without_thermal_terms_by_ωB97M-V_kJ_per_mol": 7.4}, "starts_in_the_search": 11580, "doubts": ["Some of these results are doubtful; see the notes after them."], "series": ["M(OH)₂(H₂O)–OM(OH)₂(H₂O), in which what changes is the element M", "Al(OH)₂(H₂O)–OAl(OH)₂(H₂O) with each etchant"], "structures_ang": {"the separate cluster": ["O 0.049 1.513 2.774", "Al 0.644 0.962 1.247", "O 1.900 2.035 0.735", "O 1.195 -0.788 1.272", "O -0.693 0.722 0.037", "Al -0.977 -0.508 -1.306", "O -2.682 -0.808 -1.462", "O -0.432 0.077 -2.851", "O -0.001 -1.826 -0.615", "H -0.659 1.019 3.208", "H 2.317 1.891 -0.125", "H 0.782 -1.362 0.474", "H 2.133 -1.009 1.392", "H -3.151 -1.209 -0.719", "H 0.498 0.324 -2.942", "H -1.387 1.401 0.088", "H 0.463 -2.435 -1.207"], "the reactants' complex": ["O -2.004 -0.105 1.861", "Al -1.196 0.583 0.198", "O -2.549 1.713 -0.087", "O -0.300 1.233 -1.435", "O 0.224 -0.627 0.502", "Al 1.273 -1.470 -0.700", "O -0.139 1.888 1.194", "O 2.503 -2.463 0.019", "O 1.984 -0.051 -1.492", "Br 0.306 -1.371 3.659", "O 0.030 -2.282 -1.654", "O 2.380 1.881 0.425", "O -2.018 -0.882 -0.833", "H -2.597 0.505 2.329", "H -3.418 1.453 0.243", "H -0.820 1.161 -2.251", "H 2.558 -0.136 -2.266", "H 0.840 1.923 0.952", "H 2.262 -3.347 0.327", "H 0.403 -0.845 1.448", "H 0.610 0.856 -1.631", "H -1.398 -0.501 2.548", "H 0.192 -2.534 -2.573", "H -2.657 -0.614 -1.511", "H 2.370 1.178 -0.273", "H 2.982 1.552 1.110", "H -1.345 -1.496 -1.271", "H -0.475 2.798 1.163"], "saddle 1": ["O 1.371 -0.760 -2.341", "Al -0.421 -0.319 -1.704", "O -1.085 -0.677 -3.289", "O -0.310 -1.815 -0.562", "O 0.131 1.237 -1.084", "Al 0.060 1.623 1.750", "O -2.134 0.088 -0.875", "O -1.561 0.912 1.508", "O 0.319 3.193 1.026", "Br 0.100 2.115 4.111", "O 1.316 0.403 1.551", "O 2.994 -0.405 -0.351", "O -1.490 -1.773 1.726", "H 1.514 -1.608 -2.791", "H -2.039 -0.575 -3.397", "H 0.525 -2.304 -0.496", "H -0.767 -1.845 0.354", "H -2.008 0.448 0.068", "H -2.296 1.346 1.966", "H 1.053 1.464 -1.254", "H 0.242 3.144 0.061", "H 2.085 -0.661 -1.625", "H 1.633 -0.010 2.366", "H -1.545 -0.786 1.814", "H 2.378 -0.055 0.357", "H 3.651 0.292 -0.496", "H -0.906 -2.067 2.443", "H -2.809 -0.607 -0.834"], "the products' complex": ["O 0.897 2.083 -1.082", "Al -0.682 1.940 -1.883", "O -0.729 0.277 -2.496", "O -1.042 3.184 -3.056", "O -1.883 2.000 -0.576", "Al -0.051 -0.976 1.208", "O -1.690 -0.036 0.915", "O -0.303 -0.456 3.123", "O 0.144 -1.304 -0.657", "Br -1.567 -3.065 1.568", "O 2.774 -1.985 -0.654", "O 0.925 0.672 1.039", "O 1.439 -1.896 1.652", "H 1.700 1.981 -1.612", "H -1.528 -0.031 -2.946", "H -0.429 3.312 -3.793", "H -0.234 -0.700 -1.385", "H -1.197 -0.256 3.447", "H 0.120 -1.023 3.789", "H 1.065 -1.561 -0.912", "H -2.473 -0.588 0.765", "H -1.994 2.823 -0.079", "H 2.437 -2.039 0.286", "H 2.986 -2.896 -0.906", "H 0.883 1.287 1.786", "H 0.940 1.232 0.175", "H -1.771 0.814 0.324", "H 1.265 -2.795 1.962"], "saddle 2": ["O -0.028 -0.622 -1.555", "Al -0.882 -1.243 0.108", "O 2.898 -0.738 0.061", "O -1.714 -1.828 1.802", "O -0.097 0.178 1.090", "Al 0.328 1.846 0.509", "O -2.360 0.007 -0.191", "O 1.432 1.402 -0.819", "O -1.268 2.351 -0.059", "Br 0.789 4.543 -1.665", "O 1.025 2.672 1.869", "O 0.765 -2.218 0.508", "O -1.716 -2.614 -0.668", "H -0.637 -0.414 -2.281", "H 2.505 0.088 -0.318", "H -1.909 -2.775 1.895", "H -1.387 -1.519 2.662", "H -2.923 -0.184 -0.958", "H 1.622 2.153 -1.412", "H 0.372 -0.105 1.889", "H -1.231 3.035 -0.749", "H 0.586 0.175 -1.454", "H 1.365 3.568 1.746", "H 3.491 -1.082 -0.625", "H 1.623 -1.715 0.328", "H 0.844 -3.086 0.082", "H -1.413 -2.856 -1.552", "H -2.082 0.982 -0.242"], "intermediate 1": ["O 1.511 -1.387 -2.184", "Al -0.001 -1.213 -0.910", "O -0.617 -2.772 -1.529", "O 1.058 -2.056 0.503", "O 0.798 0.396 -0.352", "Al 0.786 1.245 1.294", "O -1.492 -0.947 0.343", "O -1.001 1.380 1.363", "O 1.743 2.648 0.869", "Br 0.605 2.469 4.000", "O 1.489 -0.143 2.151", "O -1.969 2.042 -1.091", "O -0.976 -0.122 -2.214", "H 1.595 -2.251 -2.621", "H -1.568 -2.916 -1.444", "H 0.696 -2.877 0.871", "H 1.262 -1.424 1.277", "H -1.455 -0.070 0.847", "H -1.354 1.733 2.194", "H 1.058 0.979 -1.080", "H 1.856 3.278 1.595", "H 2.400 -1.137 -1.883", "H 1.433 -0.129 3.117", "H -1.674 -0.583 -2.706", "H -1.544 2.856 -1.402", "H -1.645 1.917 -0.160", "H -1.378 0.730 -1.849", "H -1.617 -1.648 1.001"], "saddle 3": ["O 0.695 -1.683 -1.919", "Al -1.037 -1.131 -1.198", "O -1.850 -2.103 -2.408", "O -0.590 -2.041 0.409", "O -0.518 0.548 -1.123", "Al -0.133 1.311 1.710", "O -2.698 -0.497 -0.362", "O -1.870 1.142 1.445", "O 0.676 2.552 0.771", "Br 0.058 1.996 4.002", "O 0.722 -0.252 1.649", "O 2.533 -0.605 -0.433", "O 2.333 2.001 -1.269", "H 0.844 -2.631 -2.062", "H -2.816 -2.096 -2.400", "H -1.334 -2.351 0.950", "H -0.045 -1.397 1.002", "H -2.465 0.151 0.393", "H -2.445 1.240 2.216", "H 0.347 0.779 -1.481", "H 0.843 3.401 1.202", "H 1.484 -1.324 -1.386", "H 1.142 -0.541 2.472", "H 3.110 2.579 -1.248", "H 2.600 0.313 -0.792", "H 1.969 -0.489 0.368", "H 1.765 2.282 -0.500", "H -3.320 -1.150 -0.007"]}, "notes_on_the_results": {"doubts": ["For saddle 2: the surface is so flat that the vibrations don't confirm it as a saddle."]}, "run_times": ["search by a learned potential (OrbMol-v2) plus a model of solvation (28 atoms): 760 s on 32 vCPUs (AMD EPYC).", "convergence of saddles, with the descents to their ends, by B3LYP-D4 in C-PCM water, in PySCF, 5 runs (28 atoms): 515 to 905 s each on 16 vCPUs (AMD EPYC, Intel Xeon).", "relaxation of the lowest candidates by B3LYP-D4 in C-PCM water, in PySCF, 6 runs (28 atoms): 243 to 566 s each on 16 vCPUs (AMD EPYC).", "search by a learned potential (OrbMol-v2) plus a model of solvation, 8 runs (11 to 28 atoms): 77 to 1,145 s each on 16 vCPUs (AMD EPYC, Intel Xeon).", "vibrations by B3LYP-D4 in C-PCM water, in PySCF, 6 runs (28 atoms): 790 to 1,872 s each on 32 vCPUs (AMD EPYC, Intel Xeon).", "def2-TZVPD single points in PySCF, in four functionals in SMD water, and in ωB97M-V also in C-PCM and a vacuum, 11 runs (28 atoms): 656 to 996 s each on 8 vCPUs (AMD EPYC, Intel Xeon).", "relaxation of the lowest candidates by B3LYP-D4 in C-PCM water, in PySCF, 2 runs (17 atoms): 181 to 202 s each on 8 vCPUs (AMD EPYC, Intel Xeon).", "vibrations by B3LYP-D4 in C-PCM water, in PySCF, 2 runs (17 atoms): 223 to 370 s each on 16 vCPUs (AMD EPYC).", "def2-TZVPD single points in PySCF, in four functionals in SMD water, and in ωB97M-V also in C-PCM and a vacuum, 6 runs (2 to 17 atoms): 16 to 396 s each on 4 vCPUs (AMD EPYC, Intel Xeon).", "relaxation of the lowest candidates by B3LYP-D4 in C-PCM water, in PySCF, 4 runs (2 to 11 atoms): 16 to 160 s each on 4 vCPUs (AMD EPYC).", "vibrations by B3LYP-D4 in C-PCM water, in PySCF, 4 runs (2 to 11 atoms): 7 to 268 s each on 4 vCPUs (AMD EPYC, Intel Xeon).", "search by a learned potential (OrbMol-v2) plus a model of solvation, 3 runs (2 to 10 atoms): 18 to 229 s each on 4 vCPUs (AMD EPYC, Intel Xeon)."]}